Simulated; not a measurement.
{"formula": "NH4NaLi2(SO4)2", "space_group": "C2", "property": "band gap under pressure", "method": {"name": "r²SCAN, from cells of slightly less and more volume with the shape and atoms relaxed, at 0 K", "program": "dft", "known_error": "In our tests of r²SCAN on nine mostly stiff crystals without moments, the gap's dE/d ln V was on average 1.0 eV from the measured one and its dE/dP 7 meV per GPa, though a soft crystal's error per GPa can be many times that."}, "notes": ["The remaining notes are on the crystal's structure and ground state.", "The gap in r²SCAN is typically 20 to 30% too narrow, by our tests."], "values": {"gap_slope_with_pressure_meV_per_GPa": 143, "gap_slope_with_log_volume_eV": -5.02, "least_direct_gap_slope_with_log_volume_eV": -4.61, "hydrostatic_bulk_modulus_GPa": 35.0}, "structure": {"cell": {"a": 27.674, "b": 4.963, "c": 8.232, "beta": 91.26}, "sites": [["Na", "2a", 0, 0, 0], ["Na", "4c", 0.1281, 0.9951, 0.1539], ["Li", "4c", 0.064, 0.4637, 0.847], ["Li", "4c", 0.1194, 0.4604, 0.5213], ["Li", "4c", 0.1898, 0.95, 0.4959], ["N", "2b", 0, 0.027, 0.5], ["N", "4c", 0.2128, 0.4718, 0.8457], ["H", "4c", 0.0146, 0.9125, 0.5923], ["H", "4c", 0.0266, 0.1468, 0.4519], ["H", "4c", 0.1883, 0.6265, 0.8285], ["H", "4c", 0.2087, 0.3246, 0.7599], ["H", "4c", 0.2071, 0.3931, 0.9602], ["H", "4c", 0.2471, 0.5502, 0.8391], ["S", "4c", 0.0509, 0.4672, 0.2033], ["S", "4c", 0.1127, 0.9579, 0.7461], ["S", "4c", 0.2072, 0.4568, 0.3123], ["O", "4c", 0.0006, 0.3672, 0.1949], ["O", "4c", 0.0524, 0.7635, 0.1925], ["O", "4c", 0.065, 0.841, 0.7832], ["O", "4c", 0.0731, 0.3727, 0.359], ["O", "4c", 0.0779, 0.3476, 0.0667], ["O", "4c", 0.1074, 0.2518, 0.7159], ["O", "4c", 0.1312, 0.8292, 0.5961], ["O", "4c", 0.1473, 0.9106, 0.8817], ["O", "4c", 0.1813, 0.327, 0.4482], ["O", "4c", 0.1897, 0.7374, 0.2942], ["O", "4c", 0.1972, 0.3002, 0.1619], ["O", "4c", 0.2404, 0.956, 0.6531]], "relaxed_in": "r²SCAN", "starting_structure": "a measured one from the Crystallography Open Database"}, "ground_state": {"method": "r²SCAN", "program": "dft", "energy_above_hull_meV_per_atom": 0, "band_gap_eV": 5.96, "magnetic_order": "none"}, "notes_on_the_results": {"notes": ["With 2% less and more volume (steps of 0.02 in ln V), and the shape and atoms relaxed, the pressure changes by +0.74 and −0.66 GPa, which is a bulk modulus of 35.0 GPa. Each 1% of volume changes a by 0.37%, b by 0.26% and c by 0.37%, and the angles too.", "The r²SCAN gap changes by +102 meV when squeezed and by −99 meV when stretched, so dE/d ln V is −5.02 eV and dE/dP is 143.4 meV per GPa.", "The least direct gap changes by +93 meV when squeezed and by −91 meV when stretched, so its dE/d ln V is −4.61 eV and its dE/dP is 131.6 meV per GPa."]}, "run_times": {"this_property": ["r²SCAN relaxation in a fixed cell, 9 runs (54 atoms, 80 k-points): from 47 s (2 steps) to 3.2 min (7 steps) on 16 vCPUs, summing to 17 min.", "r²SCAN single point with band energies, 3 runs (54 atoms, 25 k-points, bands at 24 k-points): 23 to 49 s each on 16 vCPUs (Intel Xeon), summing to 1.8 min.", "Together these used 5.1 vCPU-hours."]}}